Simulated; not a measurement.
{"formula": "ZnAlAsS", "space_group": "R3m", "property": "point defect", "of": {"defect": "As vacancy"}, "method": {"name": "DD-RSH-CAM supercell at one k-point, with the atoms held where r²SCAN left them after a search in PBEsol, and corrected for its size", "program": "VASP 6.6.1, with our DFT code for the band gap and the permittivities, and pydefect 0.10.1 for the correction", "known_error": "Seven anion vacancies' levels were 0.2 eV from measured ones on average."}, "notes": ["Charges from +3 to −3 were calculated, in a supercell of 48 atoms whose images lie 10.4 Å apart. There, at one mean-value k-point, away from Γ, VASP relaxed 19 defect structures with PBEsol, and then, with r²SCAN, the best at each charge that the defect held. A relaxation stops, often at its first step in the second functional, once it is predicted to gain under 4 meV more in the first or 8 meV in the second, and that gain is counted. One that runs out of steps may have up to 50 meV left. The size correction (after Kumagai and Oba) uses a static permittivity of 9.5 to 9.9 by axis.", "Only the nearest neighbours are listed, so longer bonds may be left out.", "The remaining notes are on the crystal's structure and ground state.", "The gap in r²SCAN is typically 20 to 30% too narrow, by our tests."], "caution": "Some of these results are doubtful; see the notes after them.", "structure": {"cell": {"a": 3.932, "c": 19.068}, "sites": [["Zn", "3a", 0, 0, 0], ["Al", "3a", 0, 0, 0.4972], ["As", "3a", 0, 0, 0.8733], ["S", "3a", 0, 0, 0.3762]], "relaxed_in": "r²SCAN", "starting_structure": "a calculated one from the Alexandria database"}, "values": {"host_band_gap_eV": 2.64, "stable_charges": [3, 1, -1], "further_charges_may_be_stable": true, "transition_levels": [{"charges": "+3/+1", "above_valence_band_eV": 0.52, "below_conduction_band_eV": 2.12}, {"charges": "+1/-1", "above_valence_band_eV": 1.46, "below_conduction_band_eV": 1.18}]}, "ground_state": {"method": "r²SCAN", "program": "our DFT code", "energy_above_hull_meV_per_atom": 3, "magnetic_order": "none"}, "notes_on_the_results": {"notes": ["VASP then ran DD-RSH-CAM on seven of the defect's structures and on the perfect cell, with the atoms held. Those are the states that were stable in r²SCAN or might become so, and the hybrid hasn't tested any other charge. The valence-band top is the perfect cell's highest level, moved by r²SCAN's step from its k-point to the true top, and the gap of 2.6 eV is DD-RSH-CAM's by our DFT code. DD-RSH-CAM's share of exact exchange falls from 100% at short range to 15% at long range, which is the inverse of the crystal's electronic permittivity, and is half way between at 0.4 Å.", "As the Fermi level rises through the gap, the defect's charge goes from +3 to +1, then −1. (+3/+1) lies 0.52 eV above the valence-band top and 2.12 eV below the conduction-band bottom. It takes more than one electron at once (negative U), and there the charge +2 lies 0.19 eV higher. (+1/−1) lies 1.46 eV above the valence-band top and 1.18 eV below the conduction-band bottom. It takes more than one electron at once, but there the charge 0 lies 0.00 eV higher, so near that a negative U isn't shown.", "Counting from the valence-band top, the study from r²SCAN's energies, in HSE06's gap of 2.3 eV, has (+3/+1) at 0.25 eV; (+1/−1) at 1.22 eV. That puts (+3/+1) 2.02 eV and (+1/−1) 1.05 eV below HSE06's conduction-band bottom.", "At a charge of +3, its 3 nearest Al (at first 2.41 Å away) move about 0.55 Å outwards, and its nearest Zn (at first 2.42 Å away) moves about 0.65 Å outwards. At a charge of +1, its 3 nearest Al (at first 2.41 Å away) move about 0.25 Å inwards, and its nearest Zn (at first 2.42 Å away) moves about 0.65 Å outwards. At a charge of −1, one Zn atom nearby moves 1.1 Å, and then has 2 S at 2.50 Å and 1 Al at 2.55 Å.", "The study in r²SCAN has these doubts, which the hybrid hasn't tested. With the Fermi level at the valence-band top, S on As's site and a distant vacancy of S together cost 1.7 eV less, so there this vacancy may turn into such a pair."]}, "run_times": {"this_property": ["Our DFT code, r²SCAN DFPT permittivity and Born charges with their ground state (4 atoms, 196 k-points, further k-points of its own for the field's response): 17 s on 4 vCPUs (AMD EPYC).", "Our DFT code, RPA@r²SCAN dielectric matrix at one q-point with its ground state (4 atoms, 4 k-points, 764 empty bands, 150 eV screening cutoff): 8 s on 4 vCPUs (Intel Xeon).", "Our DFT code, DD-RSH-CAM single point (4 atoms, 108 k-points): 12 s on 16 vCPUs (Intel Xeon).", "Our DFT code, r²SCAN single point (4 atoms, 108 k-points): 5 s on 4 vCPUs (AMD EPYC).", "Our DFT code, HSE06 single point (4 atoms, 108 k-points): 8 s on 16 vCPUs (AMD EPYC).", "Our DFT code, r²SCAN single point with band energies (4 atoms, 256 k-points, bands at 4 k-points): 6 s on 4 vCPUs (AMD EPYC).", "Our DFT code, r²SCAN DFPT Γ-point phonons, permittivity and Born charges with their ground state (4 atoms, 196 k-points, further k-points of its own for the field's response): 27 s on 4 vCPUs (AMD EPYC).", "pydefect, finite-size charge corrections, 28 runs: 2 to 3 s each on 4 vCPUs, summing to 70 s.", "Its runs, timed or not, include those on the perfect crystal, and the semilocal search for the defect's structures."]}}